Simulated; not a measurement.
{"formula": "La2CuTe4", "space_group": "P2_1/m", "property": "relaxed structure and formation energy", "method": {"name": "r²SCAN+rVV10", "program": "dft"}, "notes": ["A learned potential took the relaxation's first steps, and DFT finished it. No distortion of lower symmetry was looked for, except any that an order of spins or orbitals brings, so the crystal may be unstable against one.", "The values with spin–orbit coupling rest on a further run, with no atom moved. All the others leave it out.", "The hull is built from a list of measured and predicted phases of these elements, in the same method. Most of those were relaxed by a learned potential and then loosely by DFT, which in a few left the potential's cell as it was.", "In our tests the cohesive energies of 22 transition metals missed by 0.4 eV per atom on average, and a compound carries its elements' errors in proportion.", "The states at the Fermi level are averaged over about 0.1 eV.", "A label such as La1 counts that element's sites, in the structure's order.", "The formation energy is relative to double hcp La, fcc Cu and trigonal Te."], "values": {"formation_energy_eV_per_atom": -1.373, "energy_above_hull_meV_per_atom": 34, "cohesive_energy_eV_per_atom": 4.6, "band_gap_eV": 0.0, "states_at_fermi_level_per_eV_per_atom": 0.11, "unenhanced_sommerfeld_coefficient_mJ_per_K2_per_mol_of_atoms": 0.27, "density_g_per_cm3": 6.71, "volume_Å3_per_atom": 30.12, "magnetic_order": "none", "formation_energy_with_spin_orbit_eV_per_atom": -1.367, "band_gap_with_spin_orbit_eV": 0.0, "states_at_fermi_level_with_spin_orbit_per_eV_per_atom": 0.12, "dimensions_of_bonding": 3, "is_polar": false, "nearest_neighbours_Å": {"Cu–Te": 2.54, "La–Te": 3.2}, "neighbours": {"La1": "8 Te at 3.22 to 3.41 Å and 1 Cu at 3.43 Å", "La2": "8 Te at 3.20 to 3.43 Å", "Cu": "4 Te (2 at 2.54 and 2 at 2.59 Å) and 1 La at 3.43 Å [CuTe₄, with angles of 79, 110, 111 and 127°]", "Te1": "1 Cu at 2.54 Å and 4 La (1 at 3.20, 1 at 3.22 and 2 at 3.41 Å)", "Te2": "1 Cu at 2.54 Å and 4 La (1 at 3.22, 1 at 3.23 and 2 at 3.43 Å)", "Te3": "1 Cu at 2.59 Å, 1 Te at 3.16 Å and 4 La at 3.34 to 3.39 Å"}, "lowest_mixture_of_other_formulas": [{"formula": "LaTe2", "space_group": "P4bm", "share_of_atoms": 0.857, "formation_energy_eV_per_atom": -1.642, "structure_is_from": "the Materials Project"}, {"formula": "Cu", "share_of_atoms": 0.143}], "energy_above_that_mixture_meV_per_atom": 34}, "measured": ["Measured on Cu0.5LaTe2 (alloy, orthorhombic, Pbcm): density 6.84 g/cm³ (X-ray density)."], "structure": {"cell": {"a": 7.642, "b": 6.448, "c": 8.95, "beta": 107.04}, "sites": [["La", "2e", 0.2337, 0.25, 0.4356], ["La", "2e", 0.2394, 0.25, 0.9323], ["Cu", "2e", 0.7649, 0.25, 0.3155], ["Te", "2e", 0.9188, 0.25, 0.6083], ["Te", "2e", 0.9223, 0.25, 0.1023], ["Te", "4f", 0.4911, 0.5052, 0.2471]], "relaxed_in": "r²SCAN+rVV10", "before_relaxation": {"source": "a calculated one from the Alexandria database", "space_group": "P2_1/m", "cell": {"a": 7.765, "b": 6.355, "c": 9.02, "beta": 106.93}, "sites": [["La", "2e", 0.2297, 0.25, 0.4349], ["La", "2e", 0.241, 0.25, 0.9325], ["Cu", "2e", 0.7736, 0.25, 0.3176], ["Te", "2e", 0.9188, 0.25, 0.6115], ["Te", "2e", 0.9212, 0.25, 0.0986], ["Te", "4f", 0.4924, 0.5041, 0.249]]}}, "notes_on_the_results": {"notes": ["Through its 8 Te, La1 shares faces with 2 La, edges with 6 La and 4 Cu, and corners with 6 La. Through its 8 Te, La2 shares faces with 2 La, edges with 6 La and 3 Cu, and corners with 6 La and 2 Cu. Through its 4 Te, Cu shares edges with 7 La, and corners with 2 La.", "Another structure of this formula, one from the Materials Project in space group P2_1, lies 5 meV per atom above the crystal, which counts as a tie, and has nearly the same volume.", "No lower state came from starting with parallel spins."], "on_the_method": {"known_error": "On compounds with a large volume per atom in our tests, it missed measured formation enthalpies by 0.06 eV per atom and volumes by 1.7% on average. Its competing phases and elements may have used any of our builds. Put on one zero, their energies agreed within 0.13 meV per atom in nine of ten, but about one magnetic run in fifty ended in another state."}}, "run_times": {"relaxation_and_ground_state": ["The learned potential PET-MAD, first guess at the structure, which DFT may not use (14 atoms): 10 s on 4 vCPUs (Intel Xeon).", "r²SCAN+rVV10 single point (14 atoms, 24 k-points, spin-polarised): 37 s on 4 vCPUs (Intel Xeon).", "r²SCAN+rVV10 single point, 4 runs (14 atoms): from 18 s (80 k-points, light settings) to 28 s (200 k-points) on 16 vCPUs (Intel Xeon), summing to 94 s.", "r²SCAN+rVV10 relaxation (14 atoms, 100 k-points, 6 steps): 59 s on 16 vCPUs (Intel Xeon).", "r²SCAN+rVV10 single point with band energies (14 atoms, 120 k-points, bands at 175 k-points): 36 s on 16 vCPUs (Intel Xeon).", "r²SCAN+rVV10 single point with density of states (14 atoms, 48 k-points, 384-point k-mesh for the density of states): 48 s on 16 vCPUs (Intel Xeon).", "r²SCAN+rVV10+SOC single point with density of states (14 atoms, 48 k-points, 384-point k-mesh for the density of states): 77 s on 16 vCPUs (Intel Xeon).", "Together these used 87 vCPU-minutes."]}}